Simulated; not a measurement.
{"material": "amorphous Lu₀.₉Hf₀.₁O₁.₅₅ on GaN", "family": "amorphous insulators on GaN and silicon carbide", "design": {"channel": "GaN", "host": "Lu", "guest": "Hf", "share": 0.1, "nitrogen": 0}, "what": "one cell of amorphous Lu₀.₉Hf₀.₁O₁.₅₅", "formula": "Hf4Lu36O62", "method": "Quenched from the melt with the learned potential PET-MAD, which also gave the vibrations, and relaxed with its cell in r²SCAN (our DFT code). The gap with vibrations is from one snapshot, so its difference from the gap at rest is noisy. A gap is at Γ. It passes over one filled level for every 20 anions, and up to as many empty ones that are spread over fewer than ten atoms. The optical permittivity is from r²SCAN in VASP.", "check_against_measurements": {"summary": "Barriers for holes were compared with 18 photoemission values from three groups, mostly of simple oxides on GaN. A change of insulator within one group's values was 0.63 eV off, against 1.03 eV for predicting no change, but among the metal oxides alone it was hardly better than predicting no change. Barriers for electrons failed the same check (1.6 eV off, no better than no change), and oxynitrides, the interface's own dipole and the other properties are unchecked.", "properties": {"barrier for holes": {"bar": "missed, with an error in a change of 0.63 eV, where 0.5 was allowed and predicting no change gives 1.03", "least_change_taken_as_resolved": "0.65 eV"}}, "failed": {"barrier for electrons": "an error in a change of 1.63 eV, against a bar of 0.50 and 1.60 for predicting no change"}}, "known_limit": "Against 12 measured cases on GaN and SiC, ten of this method's conduction edges were within about 0.8 eV, as often high as low. MgO's was about 3 eV too low, and that of an oxide of Al and Ti 1.5 eV too high. So a change in the barrier for electrons between insulators was no better than predicting none.", "caveats": ["By our own rule, a cell is partly crystallised if its cations' strongest Bragg peak is over half a perfect crystal's. Glassy ones have 0.15 to 0.4 of it, and some lie between.", "The hybrid's gaps of these glasses can miss those of real films by about 2 eV either way. Silica's is 9.9 eV against a measured 8.9 (Afanas'ev and Stesmans, 2000), and MgO's barriers on GaN are 2.3 eV for holes and 0.1 for electrons, against a measured 1.2 and 2.8 (Supardan and colleagues, 2019)."], "quench_ps": 13.8, "partly_crystallised": false, "density_g_cm3": 9.197, "optical_permittivity_zz": 3.672, "gap_ev": {"r2scan": 3.968, "hse06": 5.102, "dielectric_dependent_pbe0": 6.043, "dielectric_dependent_pbe0_with_vibrations": 5.843}, "cations": {"Hf": {"anions_around": 5.75, "median_bond_angstrom": 2.06}, "Lu": {"anions_around": 6.139, "median_bond_angstrom": 2.23}}, "largest_force_left_ev_angstrom": 0.018, "structure_from_learned_potential": {"lattice_angstrom": [[11.28, 0.0, 0.0], [0.0, 11.28, 0.0], [0.0, 0.0, 11.28]], "sites_fractional": [["Hf", 0.5909, 0.7191, 0.3323], ["O", 0.7619, 0.3361, 0.603], ["Lu", 0.6822, 0.4882, 0.4945], ["Lu", 0.5673, 0.9835, 0.1534], ["Lu", 0.6546, 0.2775, 0.0117], ["O", 0.7316, 0.3648, 0.3502], ["O", 0.9615, 0.3989, 0.4091], ["Lu", 0.5585, 0.8684, 0.8376], ["O", 0.248, 0.6369, 0.2642], ["O", 0.1708, 0.851, 0.6471], ["O", 0.8485, 0.5825, 0.6101], ["Lu", 0.7903, 0.0273, 0.9459], ["O", 0.8876, 0.8601, 0.6057], ["O", 0.0006, 0.7611, 0.8195], ["O", 0.0838, 0.2239, 0.9144], ["Lu", 0.8517, 0.7891, 0.4373], ["Lu", 0.3008, 0.9437, 0.9643], ["Lu", 0.4753, 0.1901, 0.7921], ["Hf", 0.1706, 0.5342, 0.1167], ["Lu", 0.0153, 0.9345, 0.7245], ["O", 0.049, 0.6754, 0.1207], ["Lu", 0.1036, 0.3006, 0.3089], ["O", 0.1589, 0.0844, 0.6332], ["O", 0.7057, 0.0805, 0.2342], ["Lu", 0.994, 0.5261, 0.8056], ["O", 0.0933, 0.4908, 0.9586], ["O", 0.8863, 0.0706, 0.7958], ["O", 0.3641, 0.0383, 0.8162], ["Lu", 0.0171, 0.2275, 0.7376], ["Lu", 0.5849, 0.9449, 0.5385], ["O", 0.3435, 0.5405, 0.0498], ["Lu", 0.2237, 0.7143, 0.7717], ["Lu", 0.0538, 0.8124, 0.9934], ["Lu", 0.5979, 0.221, 0.3241], ["O", 0.6095, 0.0789, 0.993], ["Lu", 0.8464, 0.2532, 0.4588], ["O", 0.4672, 0.8869, 0.016], ["Lu", 0.288, 0.9996, 0.2577], ["Lu", 0.7287, 0.4292, 0.7671], ["O", 0.8085, 0.4678, 0.0949], ["Lu", 0.8875, 0.0737, 0.2111], ["O", 0.6567, 0.2507, 0.8074], ["O", 0.484, 0.7828, 0.4829], ["Lu", 0.4233, 0.7132, 0.0817], ["O", 0.1645, 0.9133, 0.1346], ["O", 0.9899, 0.6613, 0.3855], ["O", 0.0344, 0.4368, 0.1881], ["O", 0.0673, 0.3885, 0.6644], ["Lu", 0.3795, 0.2587, 0.1175], ["Lu", 0.3268, 0.2104, 0.5024], ["O", 0.9448, 0.9749, 0.052], ["O", 0.9318, 0.1359, 0.5852], ["O", 0.1184, 0.597, 0.6739], ["O", 0.125, 0.9686, 0.8855], ["O", 0.6792, 0.1207, 0.4922], ["Lu", 0.3596, 0.4651, 0.3618], ["O", 0.6834, 0.8622, 0.3871], ["O", 0.199, 0.8862, 0.389], ["O", 0.6295, 0.7851, 0.6725], ["Lu", 0.8037, 0.7401, 0.737], ["Lu", 0.3194, 0.7444, 0.4063], ["O", 0.3483, 0.5657, 0.7589], ["O", 0.4049, 0.0304, 0.537], ["O", 0.3226, 0.5887, 0.5182], ["O", 0.2424, 0.7606, 0.9578], ["O", 0.5277, 0.6708, 0.9222], ["O", 0.6272, 0.4527, 0.9313], ["O", 0.2615, 0.3797, 0.2087], ["Lu", 0.7016, 0.6064, 0.0043], ["O", 0.953, 0.9146, 0.3321], ["Lu", 0.4781, 0.6612, 0.6367], ["Hf", 0.0948, 0.0931, 0.023], ["O", 0.8271, 0.197, 0.0431], ["Lu", 0.956, 0.3434, 0.0255], ["O", 0.4497, 0.1009, 0.2362], ["Lu", 0.4444, 0.4911, 0.9013], ["O", 0.7494, 0.6299, 0.3706], ["O", 0.3876, 0.8172, 0.7309], ["O", 0.4287, 0.8295, 0.2557], ["Lu", 0.0096, 0.5363, 0.5287], ["O", 0.0385, 0.1987, 0.1495], ["O", 0.5253, 0.5643, 0.3933], ["Lu", 0.8662, 0.5002, 0.2695], ["O", 0.4372, 0.2963, 0.9418], ["O", 0.4544, 0.3083, 0.4124], ["O", 0.5521, 0.3092, 0.1634], ["O", 0.9687, 0.1596, 0.3546], ["Lu", 0.2512, 0.4492, 0.6403], ["O", 0.3599, 0.2871, 0.6742], ["O", 0.2053, 0.1329, 0.367], ["Hf", 0.2999, 0.9716, 0.6655], ["O", 0.2699, 0.1026, 0.0724], ["O", 0.6033, 0.6915, 0.1571], ["Lu", 0.0608, 0.0367, 0.4595], ["O", 0.8142, 0.5902, 0.8522], ["O", 0.7394, 0.8448, 0.8964], ["O", 0.8999, 0.3591, 0.835], ["Lu", 0.7445, 0.144, 0.6747], ["O", 0.2206, 0.372, 0.46], ["O", 0.5996, 0.0256, 0.7192], ["Lu", 0.0839, 0.7821, 0.2714], ["O", 0.5927, 0.5163, 0.6598]]}, "structure_after_r2scan": {"lattice_angstrom": [[11.459, 0.257, -0.243], [0.257, 11.042, 0.111], [-0.243, 0.111, 11.435]], "sites_fractional": [["Hf", 0.5992, 0.7284, 0.32], ["O", 0.8206, 0.3015, 0.6457], ["Lu", 0.613, 0.4625, 0.4403], ["Lu", 0.5704, 0.9669, 0.1398], ["Lu", 0.6388, 0.2796, 0.0065], ["O", 0.7348, 0.3441, 0.3566], ["O", 0.9628, 0.3869, 0.4178], ["Lu", 0.5476, 0.8758, 0.8448], ["O", 0.2355, 0.6272, 0.277], ["O", 0.1612, 0.8853, 0.6486], ["O", 0.882, 0.6266, 0.6164], ["Lu", 0.7854, 0.0303, 0.9619], ["O", 0.8424, 0.8867, 0.6161], ["O", 0.9974, 0.7612, 0.8206], ["O", 0.0612, 0.2301, 0.9312], ["Lu", 0.8534, 0.7744, 0.4619], ["Lu", 0.2853, 0.9662, 0.9438], ["Lu", 0.4753, 0.1896, 0.7918], ["Hf", 0.1606, 0.5296, 0.1177], ["Lu", 0.995, 0.9483, 0.7239], ["O", 0.0513, 0.6814, 0.1247], ["Lu", 0.0983, 0.2915, 0.3124], ["O", 0.2187, 0.1116, 0.5879], ["O", 0.7133, 0.0642, 0.2171], ["Lu", 0.9945, 0.5467, 0.8012], ["O", 0.0909, 0.5049, 0.9596], ["O", 0.868, 0.0685, 0.8085], ["O", 0.3643, 0.036, 0.7988], ["Lu", 0.9906, 0.2482, 0.7524], ["Lu", 0.6026, 0.9272, 0.5464], ["O", 0.3338, 0.5471, 0.0603], ["Lu", 0.2259, 0.723, 0.7622], ["Lu", 0.0573, 0.815, 0.994], ["Lu", 0.609, 0.1984, 0.3161], ["O", 0.5998, 0.0755, 0.9819], ["Lu", 0.8582, 0.2399, 0.4771], ["O", 0.4463, 0.8999, 0.0111], ["Lu", 0.2946, 0.9909, 0.2516], ["Lu", 0.7267, 0.429, 0.7631], ["O", 0.8026, 0.4928, 0.1053], ["Lu", 0.8949, 0.0468, 0.2383], ["O", 0.6475, 0.2549, 0.7996], ["O", 0.5092, 0.7639, 0.4825], ["Lu", 0.4072, 0.7246, 0.0799], ["O", 0.1566, 0.9139, 0.1427], ["O", 0.9764, 0.6447, 0.3777], ["O", 0.029, 0.4368, 0.191], ["O", 0.0765, 0.3937, 0.6796], ["Lu", 0.3786, 0.2515, 0.1161], ["Lu", 0.3451, 0.2047, 0.4888], ["O", 0.9384, 0.9698, 0.068], ["O", 0.9792, 0.1065, 0.6076], ["O", 0.1332, 0.606, 0.6584], ["O", 0.1001, 0.9835, 0.8919], ["O", 0.6945, 0.1211, 0.494], ["Lu", 0.3433, 0.4627, 0.3458], ["O", 0.693, 0.8594, 0.3922], ["O", 0.2151, 0.8743, 0.3924], ["O", 0.6203, 0.78, 0.692], ["Lu", 0.798, 0.7566, 0.7504], ["Lu", 0.3448, 0.7309, 0.3979], ["O", 0.3566, 0.5601, 0.7599], ["O", 0.4285, 0.0165, 0.5196], ["O", 0.3519, 0.5737, 0.5167], ["O", 0.243, 0.7746, 0.9484], ["O", 0.5145, 0.6761, 0.9376], ["O", 0.6236, 0.4599, 0.9247], ["O", 0.2547, 0.3679, 0.2039], ["Lu", 0.6992, 0.6253, 0.9987], ["O", 0.9608, 0.8996, 0.3594], ["Lu", 0.4885, 0.6495, 0.6422], ["Hf", 0.0795, 0.0947, 0.0408], ["O", 0.812, 0.2127, 0.0258], ["Lu", 0.9372, 0.3546, 0.0315], ["O", 0.4561, 0.0922, 0.2304], ["Lu", 0.4369, 0.4958, 0.9177], ["O", 0.7305, 0.6096, 0.3752], ["O", 0.3856, 0.8073, 0.7171], ["O", 0.4269, 0.8277, 0.2519], ["Lu", 0.0131, 0.5282, 0.533], ["O", 0.0114, 0.1937, 0.1627], ["O", 0.4937, 0.5802, 0.326], ["Lu", 0.8636, 0.4987, 0.2827], ["O", 0.4314, 0.2962, 0.9415], ["O", 0.4787, 0.3224, 0.4058], ["O", 0.5498, 0.3038, 0.1621], ["O", 0.9774, 0.1466, 0.3727], ["Lu", 0.2623, 0.4444, 0.636], ["O", 0.383, 0.2878, 0.6572], ["O", 0.2188, 0.1305, 0.3525], ["Hf", 0.3171, 0.9705, 0.6437], ["O", 0.2586, 0.1053, 0.072], ["O", 0.6222, 0.7547, 0.1488], ["Lu", 0.0948, 0.0265, 0.4698], ["O", 0.8022, 0.5961, 0.8487], ["O", 0.7262, 0.8417, 0.9132], ["O", 0.8997, 0.3876, 0.8457], ["Lu", 0.7349, 0.1318, 0.6835], ["O", 0.2239, 0.3709, 0.4558], ["O", 0.5886, 0.0246, 0.7198], ["Lu", 0.0859, 0.7706, 0.2834], ["O", 0.6137, 0.5045, 0.6196]]}, "run_times": ["r²SCAN and HSE06 on the channel's crystal in our DFT code (4 atoms): 11 s on 16 vCPUs (Intel Xeon).", "melt, quench and vibrations of the glass with PET-MAD, 6 runs (102 atoms): 1,011 to 1,503 s each on 4 vCPUs (Intel Xeon).", "r²SCAN relaxation of the glass in our DFT code, 6 runs (102 atoms): 425 to 1,458 s each on 16 vCPUs (Intel Xeon).", "levels of the glass in our DFT code, once with HSE06 and twice with dielectric-dependent PBE0, 6 runs (102 atoms): 861 to 1,681 s each on 16 vCPUs (Intel Xeon).", "melt and quench of the insulator on the channel with PET-MAD, 10 runs (279 atoms): 492 to 1,626 s each on 16 vCPUs (AMD EPYC, Intel Xeon).", "r²SCAN relaxation of the stack in our DFT code, 10 runs (369 atoms): 461 to 1,441 s each on 16 vCPUs (AMD EPYC, Intel Xeon)."]}